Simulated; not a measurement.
{"material": "amorphous Zn₆₀Sn₂₃In₁₇ oxide", "family": "amorphous oxide semiconductors", "design": {"base": "Zn", "second": "In", "second_percent": 17, "third": "Sn", "third_percent": 23, "fourth": null, "fourth_percent": 0}, "nominal_atomic_percent": {"In": 7.34, "O": 56.8, "Sn": 9.94, "Zn": 25.92}, "method": "One cell of this glass, which learned potentials quenched from the melt and DFT then relaxed. One cell's values scatter about the glass's. Springs kept the hot anions from pairing. So fast a quench leaves more disorder than a real glass has, and the composition may really crystallise or unmix. VASP then calculated the cells in r²SCAN+rVV10 at one k-point, without spin. A cell counts as relaxed if no force is over 0.15 eV/Å. A learned potential proposes how the ions follow a strain or a field, and directions in which it slides are pinned. That can leave one cell's modulus a fifth too high. The moduli are Voigt's averages, an upper bound. Neighbours are counted within 1.32 times the cation's usual distance to its three nearest anions, and their means are over the cations. The mean bond length averages each kind of bond's median. The formation energy is from the elements' crystals and molecules, whose runs had their own cutoff and k-meshes, with no correction. The electrons' responses are plain r²SCAN's. ε∞ is from our DFT code, by perturbation theory on a 3×3×3 mesh, with the cells as VASP had relaxed them. The ions' part of κ is VASP's, with Born charges from a finite field at one k-point. The spectrum is VASP's, of independent electrons on a 3×3×3 mesh, with the empty bands raised by HSE06's shift. Tauc's line is fitted where α is 30,000 to 200,000 per cm, and no gap is given where it ends well below the cells' lowest transitions. The index is at 633 nm, from our DFT code's ε∞, with that spectrum's dispersion.", "check_against_measurements": {"summary": "Against measurements on dense films and bulk glasses of oxides and oxynitrides, this method's mean error, and its root-mean-square error in a change, were: density 1% low and 5% (45 cases); Young's modulus 18% low and 21% (29 cases); index 1% high and 3% (34 cases); dielectric constant κ 3% low and 37% (76 cases); Tauc gap 13% low and 23% (31 cases, and 1 with no value). Over amorphous materials of all sorts, they were 1% high and 2% for 50 bond lengths, and 1% high and 13% for 53 coordination numbers. No formation energy or thermal conductivity was compared. Those cases had ε∞ from VASP's finite field at one k-point, so the index and κ with our DFT code's ε∞ haven't been compared with measurements.", "properties": {"density": {"bar": "met", "least_change_taken_as_resolved": "12%"}, "Young's modulus": {"bar": "missed, with an error in a change of 21% (23% among films), against a bar of 11% and 64% for predicting no change", "least_change_taken_as_resolved": "26%"}, "refractive index": {"bar": "missed, with an error in a change of 4.1% among films, against a bar of 3.5% and 19% for predicting no change", "least_change_taken_as_resolved": "7%"}, "dielectric constant κ": {"bar": "missed, with an error in a change of 37% (45% among films), against a bar of 15% and 90% for predicting no change", "least_change_taken_as_resolved": "57%"}, "mean bond length": {"bar": "missed, with an error in a change of 2.7% among films, against a bar of 2% and 22% for predicting no change", "least_change_taken_as_resolved": "4%"}, "mean coordination number": {"bar": "missed, with an error in a change of 13% (15% among films), against a bar of 10% and 69% for predicting no change", "least_change_taken_as_resolved": "17%"}}}, "atoms_in_the_cell": {"In": 8, "O": 58, "Sn": 10, "Zn": 26}, "density_g_per_cm3": 6.001, "youngs_modulus_gpa": 87.442, "mean_coordination": 4.636, "mean_bond_length_angstrom": 2.038, "formation_energy_ev_per_atom": -1.631, "static_dielectric_constant": 16.224, "refractive_index": 2.156, "bulk_modulus_gpa": 100.805, "shear_modulus_gpa": 32.256, "electronic_dielectric_constant": 4.321, "hse06_gap_between_levels_at_gamma_ev": 2.138, "failures": [], "structure_from_the_learned_potential": {"cubic_cell_side_angstrom": 10.952, "positions_angstrom": {"In": [[8.676, 5.789, 1.527], [4.245, 8.572, 7.179], [6.299, 7.884, 0.998], [7.57, 9.334, 7.581], [4.579, 10.399, 10.447], [10.528, 9.372, 8.6], [8.211, 1.436, 8.555], [0.041, 8.093, 0.455]], "O": [[9.869, 2.223, 3.774], [3.828, 3.283, 2.454], [0.042, 5.769, 7.172], [1.194, 0.729, 9.22], [8.212, 7.841, 2.197], [5.926, 8.454, 3.245], [3.117, 6.894, 7.245], [4.769, 1.435, 6.34], [4.571, 5.621, 3.901], [7.108, 2.912, 4.093], [10.594, 10.839, 4.714], [3.154, 4.335, 6.249], [6.097, 7.962, 7.664], [6.94, 5.082, 2.471], [9.827, 9.687, 10.618], [4.367, 1.464, 9.738], [0.491, 7.557, 9.236], [0.519, 0.621, 1.545], [5.332, 0.51, 3.838], [2.24, 0.663, 3.529], [10.881, 2.549, 6.402], [8.374, 0.191, 2.383], [2.191, 6.788, 4.251], [0.399, 8.993, 2.46], [1.396, 3.399, 3.874], [9.129, 4.646, 4.957], [1.04, 9.192, 7.004], [1.918, 9.195, 0.077], [2.207, 0.942, 6.117], [2.452, 3.385, 8.475], [9.28, 10.717, 7.657], [5.443, 5.152, 8.094], [9.773, 7.86, 4.808], [10.752, 4.374, 9.451], [6.445, 1.868, 1.479], [3.783, 10.205, 8.305], [7.63, 9.683, 5.406], [6.7, 10.87, 8.783], [9.235, 1.388, 10.411], [9.15, 3.606, 1.431], [3.874, 9.059, 5.205], [9.829, 6.45, 10.905], [3.292, 8.719, 2.256], [2.885, 5.876, 9.897], [7.886, 1.655, 6.436], [10.338, 5.83, 2.79], [1.345, 3.094, 0.365], [7.184, 6.317, 10.89], [6.465, 9.998, 0.715], [5.234, 4.218, 0.063], [4.709, 8.345, 10.436], [8.105, 5.33, 8.3], [1.502, 6.548, 1.085], [7.046, 2.933, 9.4], [3.584, 0.418, 1.117], [9.081, 7.916, 7.979], [4.547, 6.653, 1.507], [7.149, 6.552, 5.251]], "Sn": [[5.041, 4.787, 2.016], [9.828, 6.204, 8.908], [3.106, 7.485, 0.298], [8.141, 2.249, 2.509], [3.468, 5.131, 8.096], [2.065, 10.275, 1.904], [6.637, 4.866, 9.672], [7.798, 8.088, 4.164], [0.797, 1.615, 4.796], [4.035, 7.618, 3.751]], "Zn": [[0.795, 7.055, 3.013], [10.191, 10.603, 2.736], [1.965, 2.614, 2.122], [2.005, 10.828, 7.736], [7.241, 4.852, 4.359], [2.462, 2.062, 9.969], [3.703, 0.076, 4.906], [1.342, 4.991, 10.764], [6.368, 10.399, 2.658], [8.236, 10.73, 0.329], [9.907, 6.18, 5.639], [6.837, 6.288, 7.11], [0.031, 0.429, 10.661], [10.492, 4.102, 3.459], [8.952, 0.154, 5.707], [0.128, 9.091, 5.35], [5.749, 2.332, 10.737], [1.301, 7.263, 7.449], [3.208, 2.519, 6.695], [9.086, 2.942, 5.697], [4.659, 1.55, 2.354], [10.234, 3.073, 10.861], [2.773, 4.892, 4.482], [5.12, 0.784, 8.039], [6.259, 1.64, 5.213], [0.582, 3.749, 7.734]]}}, "structure_relaxed_by_dft": {"cubic_cell_side_angstrom": 10.941, "positions_angstrom": {"In": [[8.663, 5.79, 1.521], [4.239, 8.566, 7.193], [6.278, 7.879, 1.0], [7.567, 9.327, 7.578], [4.589, 10.394, 10.434], [10.532, 9.361, 8.583], [8.209, 1.434, 8.552], [0.035, 8.084, 0.47]], "O": [[9.859, 2.221, 3.76], [3.799, 3.285, 2.432], [0.053, 5.756, 7.164], [1.173, 0.718, 9.198], [8.213, 7.845, 2.186], [5.918, 8.44, 3.234], [3.131, 6.877, 7.23], [4.757, 1.421, 6.329], [4.561, 5.626, 3.889], [7.104, 2.903, 4.096], [10.597, 10.831, 4.708], [3.259, 4.324, 6.22], [6.098, 7.958, 7.643], [6.93, 5.067, 2.457], [9.821, 9.67, 10.606], [4.355, 1.473, 9.722], [0.506, 7.553, 9.233], [0.524, 0.628, 1.552], [5.32, 0.502, 3.832], [2.243, 0.683, 3.517], [10.846, 2.536, 6.399], [8.357, 0.188, 2.38], [2.182, 6.797, 4.276], [0.404, 8.991, 2.484], [1.389, 3.409, 3.884], [9.106, 4.648, 4.953], [1.043, 9.175, 6.98], [1.908, 9.186, 0.083], [2.192, 0.944, 6.107], [2.437, 3.378, 8.442], [9.271, 10.704, 7.663], [5.455, 5.149, 8.096], [9.754, 7.872, 4.82], [10.734, 4.362, 9.447], [6.425, 1.87, 1.495], [3.776, 10.199, 8.314], [7.618, 9.69, 5.397], [6.691, 10.859, 8.796], [9.224, 1.377, 10.41], [9.127, 3.61, 1.418], [3.874, 9.058, 5.213], [9.827, 6.44, 10.897], [3.285, 8.703, 2.26], [2.878, 5.861, 9.874], [7.876, 1.646, 6.442], [10.316, 5.835, 2.795], [1.338, 3.08, 0.365], [7.183, 6.336, 10.866], [6.451, 9.988, 0.703], [5.236, 4.22, 0.059], [4.696, 8.336, 10.406], [8.113, 5.32, 8.298], [1.504, 6.537, 1.09], [7.063, 2.928, 9.414], [3.584, 0.409, 1.111], [9.073, 7.905, 7.987], [4.53, 6.638, 1.481], [7.129, 6.562, 5.238]], "Sn": [[5.025, 4.783, 2.011], [9.833, 6.198, 8.9], [3.098, 7.471, 0.276], [8.131, 2.25, 2.501], [3.481, 5.117, 8.08], [2.069, 10.264, 1.909], [6.647, 4.86, 9.67], [7.794, 8.096, 4.155], [0.788, 1.621, 4.791], [4.031, 7.62, 3.764]], "Zn": [[0.796, 7.04, 3.018], [10.173, 10.601, 2.738], [1.94, 2.579, 2.126], [2.006, 10.815, 7.72], [7.207, 4.854, 4.357], [2.451, 2.059, 9.949], [3.699, 0.081, 4.916], [1.34, 4.978, 10.76], [6.364, 10.399, 2.647], [8.226, 10.704, 0.32], [9.888, 6.182, 5.64], [6.85, 6.279, 7.103], [0.034, 0.423, 10.659], [10.476, 4.107, 3.464], [8.961, 0.149, 5.711], [0.189, 9.072, 5.284], [5.739, 2.326, 10.733], [1.317, 7.254, 7.437], [3.197, 2.511, 6.689], [9.052, 2.942, 5.68], [4.632, 1.551, 2.361], [10.222, 3.064, 10.853], [2.755, 4.891, 4.484], [5.122, 0.791, 8.029], [6.258, 1.617, 5.21], [0.559, 3.739, 7.724]]}}, "run_times": ["r²SCAN response to a field in our DFT code, 4 runs (97 to 102 atoms): 26 to 35 s each on one H100."]}